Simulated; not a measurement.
{"formula": "Ru4AgGa5", "space_group": "P4/mmm", "property": "Bader charges", "method": {"name": "r²SCAN, with Bader's analysis of the density", "program": "our DFT code", "known_error": "In our tests on over 100 crystals, our DFT code's and VASP's mean charges of an element differed by 0.01 e in the median, and by about 0.3 e at most, in perchlorates, where our DFT code's match a calculation with all the electrons."}, "notes": ["Sites are numbered by element in the order of the structure's list, and are given only where an element's atoms differ by 0.05 e or more.", "A Bader charge is not an oxidation state: in a salt it's usually smaller, and in an alloy it also counts how the atoms share the space.", "Our own script averages the atoms' charges, and gives any maximum of the density on a bond between two like atoms of a non-metal or metalloid to those atoms.", "Electrons between the atoms, as in an electride, count as an atom's unless the density has a maximum there."], "values": {"mean_charges_e": {"Ru": -0.59, "Ag": -0.23, "Ga": 0.52}, "charges_of_unlike_sites_e": {"Ru1": -0.62, "Ru2": -0.57, "Ga1": 0.57, "Ga2": 0.46, "Ga3": 0.56}, "mean_basin_volumes_Å3": {"Ru": 16.4, "Ag": 17.4, "Ga": 11.5}}, "structure": {"cell": {"a": 3.059, "c": 15.032}, "sites": [["Ru", "2g", 0, 0, 0.2028], ["Ru", "2g", 0, 0, 0.4018], ["Ag", "1a", 0, 0, 0], ["Ga", "1d", 0.5, 0.5, 0.5], ["Ga", "2h", 0.5, 0.5, 0.118], ["Ga", "2h", 0.5, 0.5, 0.3061]], "relaxed_in": "r²SCAN", "starting_structure": "a calculated one from the Alexandria database"}, "ground_state": {"method": "r²SCAN", "program": "our DFT code", "energy_above_hull_meV_per_atom": 74, "magnetic_order": "none"}, "run_times": {"this_property": ["Our DFT code, r²SCAN single point with Bader charges (10 atoms, 676 k-points): 31 s on 4 vCPUs (AMD EPYC)."]}}